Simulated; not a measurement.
{"formula": "Ba2Ti2O5", "space_group": "Pmmm", "property": "optical response and colour of a metal", "method": {"name": "r²SCAN+U (U = 1.4 eV on Ti)", "program": "dft", "known_error": "In our tests on 21 metals, its reflectance near 633 nm missed the measured one by 4 percentage points in the median, but by 19 to 28 in copper, TiN and AuAl₂, and in an earlier test by 38 in VN."}, "notes": ["The spectrum is that of independent particles, without local fields or spin–orbit coupling. The free electrons' damping isn't calculated, but taken as 0.1 eV. The transitions between bands are smeared by 0.1 eV, and their lifetimes, which would smooth peaks and dips, are left out.", "A reflectance is a flat surface's at normal incidence, and the colour is that of its mirror reflection in daylight. They and ε are means over polarisations. The film is free-standing and has that mean ε, and the sunlight is AM1.5G. The sphere is far smaller than the wavelength, and a value for a range is a mean over photon energy. The dip is the lowest clear local minimum from 390 to 750 nm, and its place is only rough.", "These are the figures of the magnetic order that is given, and can change much with that order. The plasma energy and colour can be far off if the moments are false.", "The lowest plasmon is taken as the first energy at which ε₁ rises through zero with an ε₂ under 2, or under 5 if that zero is sharp. The strongest peak of energy loss can lie far higher.", "The remaining notes are on the crystal's structure and ground state.", "r²SCAN+U can choose the wrong magnetic order, or give one to a crystal that really has none."], "caution": "The crystal's structure or ground state is in some doubt; see the notes after the results.", "values": {"unscreened_plasma_energy_of_free_electrons_eV": 2.22, "least_unscreened_plasma_energy_over_polarisations_eV": 1.09, "polarisation_of_plasmon_and_onset": "along b", "lowest_plasmon_eV": 0.78, "interband_onset_eV": 0.72, "width_of_clear_window_above_plasmon_eV": 0.0, "reflectance_percent": {"450 nm": 16, "550 nm": 15, "633 nm": 12, "650 nm": 12}, "permittivity_at_633_nm": {"ε1": 3.7, "ε2": 0.88}, "dip_in_reflectance": {"wavelength_nm": 620, "reflectance_percent": 12}, "interband_ε2": {"0.5 eV": 0.11, "0.75 eV": 0.8, "1 eV": 6.1, "1.25 eV": 2.4, "1.5 eV": 1.4, "2 eV": 0.79, "3 eV": 0.58, "5 eV": 5.0}, "colour_CIELAB": {"L*": 45, "a*": -7, "b*": -4, "C*": 9}, "sunlight_absorbed_by_an_opaque_piece_percent": 79, "daylight_through_a_10_nm_film_percent": 86, "width_of_hyperbolic_range_eV": 0.23, "absorption_of_a_small_sphere_in_water_um2_per_um3": {"400 to 700 nm": 6.3, "700 to 1350 nm": 9.5}, "mean_interband_ε2_from_800_to_2500_nm": 2.4}, "structure": {"cell": {"a": 4.008, "b": 4.04, "c": 8.001}, "sites": [["Ba", "2q", 0, 0, 0.2426], ["Ti", "1f", 0.5, 0.5, 0], ["Ti", "1h", 0.5, 0.5, 0.5], ["O", "1b", 0.5, 0, 0], ["O", "1e", 0, 0.5, 0], ["O", "1g", 0, 0.5, 0.5], ["O", "2t", 0.5, 0.5, 0.2534]], "relaxed_in": "r²SCAN+U (U = 1.4 eV on Ti)", "starting_structure": "a calculated one from the Open Quantum Materials Database"}, "ground_state": {"method": "r²SCAN+U", "program": "dft", "energy_above_hull_meV_per_atom": 34, "magnetic_order": "ferromagnetic", "kind_of_order_is_decided_in_this_method": false}, "notes_on_the_results": {"notes": ["The free electrons' plasma energy is 2.22 eV (1.9 along a, 3.2 along b and 1.1 along c). The plasmon is given for light polarised along b, where the crystal conducts best. With the transitions between bands, the lowest plasmon lies at 0.78 eV, where that polarisation's ε₁ rises through zero and ε₂, with the free electrons' part, is 4.8. With such a loss a zero counts only if its width is under a fifth of its energy, and this one's width is 0.13 eV, which depends on the assumed damping. By axis, the lowest plasmons are: 0.78 eV along a, 0.78 eV along b and 0.45 eV along c.", "Up to 8 eV, the mean ε₂ of the transitions between bands has local peaks of 5.9 at 1.0 eV, 1.9 at 2.5 eV and 5.6 at 5.3 eV. For light polarised along b, the ε₂ of the transitions between bands first reaches 1 at 0.72 eV. It is over 1 at the plasmon, so no clear window, in which it would stay under 1, opens there.", "At 633 nm, depending on the polarisation, it reflects 13% along a, 8% along b and 15% along c, a contrast of 7 points.", "Between 0.5 and 5 eV, a small sphere of it in water absorbs with its most prominent peak at 1.52 eV, where its cross-section for each volume is 19 μm² per μm³ and ε is −2.5 + 2.7i for the polarisation that absorbs most. By 5 eV that cross-section has risen further, to 26. The sphere's plasmon needs ε₁ near −3.5 and a small ε₂.", "From 0.50 eV to 0.73 eV the crystal is hyperbolic: ε₁ is negative for one polarisation and positive for another, and in both larger in size than ε₂. The loss matters least at 0.59 eV, where ε is −4.1 + 2.0i along a, −17 + 4.8i along b and 2.4 + 0.69i along c. Its lower end is set by the positive ε₁, and just beyond it ε is 0.92 + 1.1i along c. Its upper end is set by the negative ε₁, and just beyond it ε is −3.0 + 3.8i along b.", "The remaining notes are on the crystal's structure and ground state.", "The lowest calculated mixture of competing phases rests on the fitted energy of Ti, with which that metal's compounds are usually off by 0.1 eV for each of its atoms, and seldom by over 0.3. Alloys and other metal-rich compounds of Ti are left out in r²SCAN+U, and one of them might lower the mixture.", "The magnetic order is undecided, since the lowest states are too close to rank with confidence.", "The crystal comes out as a metal with its U, which suits insulators: a U favours moments, and an order of charges or orbitals that would open a gap can be missed."]}, "run_times": {"this_property": ["r²SCAN+U single point with independent-particle optics (9 atoms, 672 k-points, 168-point k-mesh for the optics, 101 bands, k·p interpolation between the k-points, spin-polarised): 52 s on 16 vCPUs (AMD EPYC)."]}}